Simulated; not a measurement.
{"title": "GeH₄(g) + Cl* → H* + GeH₃Cl(g), at a surface Si atom on Cl-covered Si(110)", "sort": "exchange with a surface group", "process": "epitaxy on Si from the vapour, or its doping, pretreatment or contamination", "equation": "GeH₄(g) + Cl* → H* + GeH₃Cl(g)", "surface": "Cl-covered Si(110): unreconstructed. Each dangling bond bears Cl. That layer is crowded, so taking an atom from it also relieves strain. The site is a surface Si atom. In the equation, * marks a group on the surface.", "molecules": ["germane"], "series": [{"series": "exchange with a surface group, as the reaction changes (crystal: Si; face: (110); cover of the other sites: Cl; at a surface Si atom)", "what_changes": "the reaction", "here": "GeH₄(g) + Cl* → H* + GeH₃Cl(g)"}, {"series": "exchange with a surface group, as the face changes (reaction: GeH₄(g) + Cl* → H* + GeH₃Cl(g); crystal: Si; cover of the other sites: Cl)", "what_changes": "the face", "here": "(110), at a surface Si atom"}, {"series": "exchange with a surface group, as the crystal changes (reaction: GeH₄(g) + Cl* → H* + GeH₃Cl(g); face: (110); cover of the other sites: Cl)", "what_changes": "the crystal", "here": "Si, at a surface Si atom"}], "method": {"slab": "The slab has 5 atomic layers, and was built at the bulk's r²SCAN+rVV10 lattice constants. Its lowest layer is held, as is the underside's ending of H. The top's reconstruction and cover were chosen, and weren't tested against others. For this record DFT relaxed all but the 24 held atoms of the slab's 84 (Si₆₀H₁₂Cl₁₂), in a periodic cell of 11.53 by 10.87 Å at 90° (1.25 nm²) that is 27.5 Å high.", "dft": "Plane-wave PAW DFT in our DFT code, with a cutoff of 510 eV (around which the plane waves fade out), a 2×2 mesh of k-points shifted from Γ by 0.5 and 0.5 of a step, Gaussian smearing of 0.02 eV and a dipole correction. Each gas is one molecule in a box, at the same cutoff. Structures were converged on r²SCAN+rVV10's own forces, to 0.03 eV/Å unless a doubt says otherwise, by our optimiser, in which a learned potential only chooses the next point. Each energy is then a single point with a search for lower electronic states, magnetic ones included. The values in HSE06-D3(BJ), rev-vdW-DF2, RPBE and ωB97M-V are such single points on r²SCAN+rVV10's structures, and not those methods' own minima or saddles. RPBE has no dispersion term, so can put a state that dispersion binds, as it does a large adsorbed molecule, far too high.", "search": "Paths were searched with the potential PET-MAD (PET-MAD-S 1.6, learned from r²SCAN without spin), with D3(BJ) added. From 1 choice of reacting atoms it relaxed 100 poses with the bonds half made, tried to climb from 7 of them to saddles, and drove the bonds from 10 other starts, and found 14 paths, repeats included. 2 of the lowest paths were then tried in DFT. The record gives one that runs downhill from the gas if there is one, and otherwise the lowest, preferring those without side reactions. Each saddle has a negative curvature in DFT, and was followed down on both sides. A lower path, or another reaction altogether, may exist. Any barrier between the gas and the path's start wasn't searched for in DFT.", "clusters": "A value “on a cluster” is the slab's in ωB97M-V, plus the named method's less ωB97M-V's on H13ClGeSi4, which is cut from each structure around the reacting atoms, with H on its 9 cut bonds. A gas is its own cluster. Those runs are our DFT code's, all-electron and scalar-relativistic, with the functionals in x2c-TZVPPall with added diffuse functions, and with no counterpoise correction. CCSD(T) is on restricted Hartree–Fock orbitals, with a frozen core and frozen natural orbitals, in x2c-TZVPPall, and MP2 adds the step to x2c-QZVPPall with diffuse functions, without extrapolating. Whatever the cluster leaves out, such as most of a molecule's binding by dispersion, stays the hybrid's. As a test of the cut, the change from r²SCAN+rVV10 to ωB97M-V in the barrier differs by 0.14 eV between cluster and slab, or 6% of that value.", "zero_point_terms": "They are harmonic, from the vibrations of 10 atoms at and around the reacting bonds, with all the others held. Each is for r²SCAN+rVV10's own states, and needn't suit a method whose value is between others.", "warnings": "The optimiser's points go through the program's interface for dynamics, which can warn of a trajectory's energy whenever the search jumps to an unrelated structure. A real change of electronic state at a given structure shows against its single point, and is then listed as a doubt."}, "known_errors": ["This sort of step hasn't been checked against measurements. Where 17 of our saddles' energies from the gas were set against experiments, mostly for small molecules on silicon and metals, r²SCAN+rVV10 was off by 0.38 eV on average (70% of their mean size), and too low in 16. On the same structures the error was 0.30 eV (55%) in rev-vdW-DF2, 0.28 eV (51%) in RPBE.", "In 94 random steps of this kind, a second search with two to four times the tries found a path more than 0.1 eV lower, or one with no barrier, in 6, where barriers averaged 1.0 eV. Six slower ones hadn't ended, and neither search can find a mechanism that wasn't among its routes.", "On our structures, mostly of non-metals, VASP's single points repeated 133 of r²SCAN+rVV10's barriers to 0.008 eV on average (1% of their mean size), and 159 reaction energies to 0.012 eV (1%). A finer k-mesh moved such values by under 0.01 eV on average (under 1%), and by 0.17 eV at most.", "Energies are electronic ones, extrapolated to no smearing, with no zero-point, thermal or entropy terms and no spin–orbit coupling. They hold for this slab and coverage, and the slab's size wasn't varied for this case."], "reacting_bonds": {"site_and_mechanism": "the two bonds swap partners", "bonds_to_form": ["H86–Si5", "Ge85–Cl83"], "bonds_to_break": ["H86–Ge85", "Si5–Cl83"]}, "outcome": "One saddle was found on the path.", "values": [{"quantity": "barrier", "definition": "The energy of the saddle less that of the adsorbed complex. The path itself starts 0.04 eV above the latter, and no barrier between those two was calculated.", "eV": {"r²SCAN+rVV10": 2.41, "CCSD(T) on a cluster": 2.53, "HSE06-D3(BJ)": 2.33, "rev-vdW-DF2": 2.25, "RPBE": 2.89, "ωB97M-V": 2.46}, "agreement": "The slab's 4 methods with dispersion span 0.21 eV, or 9% of r²SCAN+rVV10's value.", "zero_point_term_to_add_eV": {"r²SCAN+rVV10": 0.01}}, {"quantity": "saddle's energy from the gas", "definition": "The energy of the saddle less that of the reactants apart. It's negative where the saddle lies below the gas's level.", "eV": {"r²SCAN+rVV10": 2.24, "CCSD(T) on a cluster": 2.34, "HSE06-D3(BJ)": 2.12, "rev-vdW-DF2": 2.08, "RPBE": 2.98, "ωB97M-V": 2.26}, "agreement": "The slab's 4 methods with dispersion agree on the sign, and span 0.18 eV, or 8% of r²SCAN+rVV10's value. RPBE, without dispersion, has the same sign as r²SCAN+rVV10.", "zero_point_term_to_add_eV": {"r²SCAN+rVV10": 0.03}}, {"quantity": "reverse barrier", "definition": "The energy of the saddle less that of the path's end.", "eV": {"r²SCAN+rVV10": 2.7, "CCSD(T) on a cluster": 2.83, "HSE06-D3(BJ)": 2.61, "rev-vdW-DF2": 2.57, "RPBE": 3.46, "ωB97M-V": 2.75}, "agreement": "The slab's 4 methods with dispersion span 0.18 eV, or 7% of r²SCAN+rVV10's value.", "zero_point_term_to_add_eV": {"r²SCAN+rVV10": -0.01}}, {"quantity": "largest rise", "definition": "Each method's own largest rise from one state to a later one, between the reactants and the products, among the states that it calculated. In r²SCAN+rVV10 it's from the adsorbed complex to the saddle.", "eV": {"r²SCAN+rVV10": 2.41, "CCSD(T) on a cluster": 2.53, "HSE06-D3(BJ)": 2.33, "rev-vdW-DF2": 2.25, "RPBE": 2.98, "ωB97M-V": 2.46}, "agreement": "The slab's 4 methods with dispersion span 0.21 eV, or 9% of r²SCAN+rVV10's value.", "zero_point_term_to_add_eV": {"r²SCAN+rVV10": 0.01}}, {"quantity": "adsorption energy", "definition": "The energy of the adsorbed complex less that of the reactants apart. It's negative where the gas binds, before it reacts. Only places near the reacting sites were searched.", "eV": {"r²SCAN+rVV10": -0.16, "CCSD(T) on a cluster": -0.2, "HSE06-D3(BJ)": -0.22, "rev-vdW-DF2": -0.16, "RPBE": 0.09, "ωB97M-V": -0.2}, "agreement": "The slab's 4 methods with dispersion agree on the sign, and span 0.06 eV, or 38% of r²SCAN+rVV10's value. RPBE, without dispersion, has the opposite sign to r²SCAN+rVV10.", "zero_point_term_to_add_eV": {"r²SCAN+rVV10": 0.02}}, {"quantity": "reaction energy", "definition": "The energy of the products apart less that of the reactants apart. It's negative where the step releases energy. The surface after was relaxed from this path's end, and may not be in its lowest form.", "eV": {"r²SCAN+rVV10": -0.19, "CCSD(T) on a cluster": -0.18, "HSE06-D3(BJ)": -0.16, "rev-vdW-DF2": -0.23, "RPBE": -0.61, "ωB97M-V": -0.18}, "agreement": "The slab's 4 methods with dispersion agree on the sign, and span 0.07 eV, or 37% of r²SCAN+rVV10's value. RPBE, without dispersion, has the same sign as r²SCAN+rVV10.", "zero_point_term_to_add_eV": {"r²SCAN+rVV10": 0.03}}, {"quantity": "reaction energy before anything leaves", "definition": "The energy of the path's end less that of the reactants apart.", "eV": {"r²SCAN+rVV10": -0.46, "CCSD(T) on a cluster": -0.49, "HSE06-D3(BJ)": -0.49, "rev-vdW-DF2": -0.49, "RPBE": -0.47, "ωB97M-V": -0.49}, "agreement": "The slab's 4 methods with dispersion agree on the sign, and span 0.03 eV, or 7% of r²SCAN+rVV10's value. RPBE, without dispersion, has the same sign as r²SCAN+rVV10.", "zero_point_term_to_add_eV": {"r²SCAN+rVV10": 0.04}}, {"quantity": "desorption energy of what leaves", "definition": "The energy of the products apart less that of the path's end. It includes the surface's relaxation afterwards, and no barrier to it was searched for.", "eV": {"r²SCAN+rVV10": 0.27, "CCSD(T) on a cluster": 0.32, "HSE06-D3(BJ)": 0.34, "rev-vdW-DF2": 0.26, "RPBE": -0.14, "ωB97M-V": 0.31}, "agreement": "The slab's 4 methods with dispersion agree on the sign, and span 0.08 eV, or 30% of r²SCAN+rVV10's value. RPBE, without dispersion, has the opposite sign to r²SCAN+rVV10.", "zero_point_term_to_add_eV": {"r²SCAN+rVV10": -0.01}}], "rate_constants": {"about": "log₁₀ of rates in s⁻¹ over one saddle at one site, by harmonic transition-state theory. Each takes its method's energies, and r²SCAN+rVV10's quantum vibrations of the atoms that the zero-point terms cover, with those under 50 cm⁻¹ raised to that. The spread is that of the methods with dispersion. It isn't the whole error, since tunnelling, other paths, anharmonic motion and the other atoms' entropy are left out. None is given where a barrier is too low for the theory, or from a molecule that the method binds by under 3kT. They haven't been checked against measurements, and aren't rates of growth or etching.", "tables": [{"of": "From the gas over the saddle. It's for a free site and an ideal gas at 1 Torr, and holds while adsorbed molecules mostly desorb again. None is given where they would mostly fill the site.", "rates": [{"celsius": 400, "log10_per_second": {"r²SCAN+rVV10": -14.9, "CCSD(T) on a cluster": -15.5, "HSE06-D3(BJ)": -13.9, "rev-vdW-DF2": -13.6, "RPBE": -20.4, "ωB97M-V": -15.0}, "spread_in_decades": 1.9}, {"celsius": 600, "log10_per_second": {"r²SCAN+rVV10": -10.8, "CCSD(T) on a cluster": -11.3, "HSE06-D3(BJ)": -10.1, "rev-vdW-DF2": -9.9, "RPBE": -15.1, "ωB97M-V": -10.9}, "spread_in_decades": 1.4}, {"celsius": 800, "log10_per_second": {"r²SCAN+rVV10": -8.2, "CCSD(T) on a cluster": -8.7, "HSE06-D3(BJ)": -7.6, "rev-vdW-DF2": -7.5, "RPBE": -11.7, "ωB97M-V": -8.3}, "spread_in_decades": 1.2}, {"celsius": 1000, "log10_per_second": {"r²SCAN+rVV10": -6.4, "CCSD(T) on a cluster": -6.8, "HSE06-D3(BJ)": -6.0, "rev-vdW-DF2": -5.8, "RPBE": -9.4, "ωB97M-V": -6.5}, "spread_in_decades": 1.0}]}, {"of": "From the adsorbed complex over the saddle. The molecule can desorb instead, so this doesn't rank gases by how readily they react.", "rates": [{"celsius": 400, "log10_per_second": {"r²SCAN+rVV10": null, "CCSD(T) on a cluster": -8.2, "HSE06-D3(BJ)": -6.7, "rev-vdW-DF2": null, "RPBE": null, "ωB97M-V": -7.6}}]}, {"of": "Backwards from the path's end over the saddle. The molecule can desorb instead, so this doesn't rank gases by how readily they react.", "rates": [{"celsius": 400, "log10_per_second": {"r²SCAN+rVV10": -9.1, "CCSD(T) on a cluster": -10.1, "HSE06-D3(BJ)": -8.4, "rev-vdW-DF2": -8.1, "RPBE": null, "ωB97M-V": -9.5}, "spread_in_decades": 2.0}, {"celsius": 600, "log10_per_second": {"r²SCAN+rVV10": -4.5, "CCSD(T) on a cluster": -5.3, "HSE06-D3(BJ)": -4.0, "rev-vdW-DF2": -3.8, "RPBE": null, "ωB97M-V": -4.8}, "spread_in_decades": 1.5}, {"celsius": 800, "log10_per_second": {"r²SCAN+rVV10": null, "CCSD(T) on a cluster": -2.2, "HSE06-D3(BJ)": -1.2, "rev-vdW-DF2": null, "RPBE": null, "ωB97M-V": -1.9}}]}]}, "states": {"about": "All of these are r²SCAN+rVV10's, unless a key names another method. An atom's number is its place in the cell, and a bonded neighbour is any atom within about 1.3 times the sum of the covalent radii, which at a saddle can be a mere contact. Energies count from the surface before the step, with any arriving gas far away. An imaginary wavenumber is from DFT's curvature along a direction that the optimiser's model gave, so its size is a lower limit. Stiff vibrations are the harmonic ones above 1300 cm⁻¹, of the atoms around the reacting bonds alone. Bader's charges are left out where their basins were doubtful, and on a slab with covalent bonds between like atoms, where their signs can mislead. Löwdin's are on another scale, and are too positive by the electrons that their orbitals miss, as their mean shows. A slab's gap and edges are those of the whole thin slab at its k-points, surface states and underside included, so they aren't the material's own. Those points omit Γ, so they can overstate even the slab's gap, and serve only to compare states. Where a molecule has no bound empty level, its LUMO is a state of its box. The dipole is the whole cell's, and is positive where its positive end is on top.", "in_order": [{"state": "the surface before the step", "is": "a minimum", "lengths_Å": {"Si5–Cl83": 2.05}, "bonded_neighbours_Å": {"Si5": "Cl83 2.05, Si3 2.32, Si2 2.32, Si17 2.34", "Cl83": "Si5 2.05"}, "loewdin_charges_e": {"Si5": 0.34, "Cl83": -0.18, "mean of all atoms": 0.05}, "gap_eV": {"r²SCAN+rVV10": 2.05, "HSE06-D3(BJ)": 2.49}, "band_edges_from_the_vacuum_eV": {"r²SCAN+rVV10": {"highest_filled": -6.44, "lowest_empty": -4.39}, "HSE06-D3(BJ)": {"highest_filled": -6.77, "lowest_empty": -4.28}}, "dipole_e_Å": -0.85}, {"state": "the arriving gas", "is": "a molecule of GeH₄", "lengths_Å": {"H86–Ge85": 1.52}, "stiff_vibrations_per_cm": [2165, 2175, 2176, 2176], "bonded_neighbours_Å": {"Ge85": "H86 1.52, H89 1.52, H88 1.52, H87 1.52", "H86": "Ge85 1.52"}, "loewdin_charges_e": {"Ge85": 0.39, "H86": -0.04, "mean of all atoms": 0.04}, "homo_lumo_gap_eV": {"r²SCAN+rVV10": 8.5, "HSE06-D3(BJ)": 8.66}}, {"state": "the adsorbed complex", "is": "a minimum off the path, the lowest that was found with the gas whole, which may lie at another site", "energy_eV": -0.16, "lengths_Å": {"H86–Ge85": 1.52, "Ge85–Cl83": 3.85, "Ge85–Cl74": 3.95}, "stiff_vibrations_per_cm": [2159, 2170, 2170, 2172], "bonded_neighbours_Å": {"Cl74": "Si3 2.05", "Cl83": "Si5 2.05", "Ge85": "H88 1.52, H89 1.52, H87 1.52, H86 1.52", "H86": "Ge85 1.52"}, "loewdin_charges_e": {"Cl74": -0.18, "Cl83": -0.17, "Ge85": 0.37, "H86": -0.05, "mean of all atoms": 0.05}, "gap_eV": {"r²SCAN+rVV10": 2.05, "HSE06-D3(BJ)": 2.49}, "dipole_e_Å": -0.86}, {"state": "the path's start", "is": "a minimum", "energy_eV": -0.12, "lengths_Å": {"H86–Si5": 4.63, "Ge85–Cl83": 4.03, "H86–Ge85": 1.52, "Si5–Cl83": 2.05}}, {"state": "the saddle", "is": "a saddle", "energy_eV": 2.24, "lengths_Å": {"H86–Si5": 1.61, "Ge85–Cl83": 2.42, "H86–Ge85": 2.02, "Si5–Cl83": 2.21}, "angles_deg": {"Ge85–H86–Si5": 129, "Cl83–Si5–H86": 76, "H86–Ge85–Cl83": 65, "Si5–Cl83–Ge85": 90}, "imaginary_wavenumber_per_cm": 245, "stiff_vibrations_per_cm": [1580, 2133, 2171, 2214], "bonded_neighbours_Å": {"Si5": "H86 1.61, Cl83 2.21, Si3 2.32, Si2 2.32, Si17 2.43", "Cl83": "Si5 2.21, Ge85 2.42", "Ge85": "H87 1.51, H88 1.51, H89 1.53, Cl83 2.42", "H86": "Si5 1.61"}, "loewdin_charges_e": {"Si5": 0.3, "Cl83": -0.12, "Ge85": 0.59, "H86": -0.15, "mean of all atoms": 0.05}, "gap_eV": {"r²SCAN+rVV10": 1.92, "HSE06-D3(BJ)": 2.34}, "dipole_e_Å": -0.43}, {"state": "the path's end", "is": "a minimum", "energy_eV": -0.46, "lengths_Å": {"H86–Si5": 1.48, "Ge85–Cl83": 2.16, "H86–Ge85": 4.33, "Si5–Cl83": 4.13}, "stiff_vibrations_per_cm": [2166, 2181, 2190, 2257], "bonded_neighbours_Å": {"Si5": "H86 1.48, Si17 2.31, Si2 2.32, Si3 2.32", "Cl83": "Ge85 2.16", "Ge85": "H89 1.52, H88 1.52, H87 1.52, Cl83 2.16", "H86": "Si5 1.48"}, "loewdin_charges_e": {"Si5": 0.13, "Cl83": -0.28, "Ge85": 0.63, "H86": -0.01, "mean of all atoms": 0.05}, "gap_eV": {"r²SCAN+rVV10": 2.05, "HSE06-D3(BJ)": 2.49}, "dipole_e_Å": -0.61}, {"state": "the surface after the step", "is": "a minimum", "lengths_Å": {"H86–Si5": 1.48}, "stiff_vibrations_per_cm": [2240], "bonded_neighbours_Å": {"Si5": "H86 1.48, Si17 2.31, Si2 2.32, Si3 2.32", "H86": "Si5 1.48"}, "loewdin_charges_e": {"Si5": 0.13, "H86": -0.01, "mean of all atoms": 0.05}, "gap_eV": {"r²SCAN+rVV10": 2.05, "HSE06-D3(BJ)": 2.48}, "band_edges_from_the_vacuum_eV": {"r²SCAN+rVV10": {"highest_filled": -6.39, "lowest_empty": -4.35}, "HSE06-D3(BJ)": {"highest_filled": -6.72, "lowest_empty": -4.24}}, "dipole_e_Å": -0.82}, {"state": "the leaving gas", "is": "a molecule of GeH₃Cl", "lengths_Å": {"Ge85–Cl83": 2.16}, "stiff_vibrations_per_cm": [2168, 2184, 2185], "bonded_neighbours_Å": {"Cl83": "Ge85 2.16", "Ge85": "H87 1.52, H88 1.52, H89 1.52, Cl83 2.16"}, "loewdin_charges_e": {"Cl83": -0.29, "Ge85": 0.65, "mean of all atoms": 0.05}, "homo_lumo_gap_eV": {"r²SCAN+rVV10": 6.64, "HSE06-D3(BJ)": 7.32}}]}, "structures": {"about": "Positions in Å of the reacting groups and the atoms that hold them, with the vacuum along +z. The slab is periodic in its plane, so two bonded atoms may be printed a cell apart. The minima and saddles are r²SCAN+rVV10's.", "the path's start": "Si2 3.84 1.41 14.83; Si3 7.69 1.41 14.84; Si5 5.76 2.70 14.78; Si17 5.76 4.10 12.92; Cl83 5.76 3.63 16.60; Ge85 5.69 2.21 20.37; H86 5.79 1.27 19.18; H87 4.38 1.98 21.10; H88 6.85 1.97 21.32; H89 5.75 3.65 19.87", "the saddle": "Si2 3.82 1.38 14.82; Si3 7.71 1.38 14.82; Si5 5.77 2.63 15.00; Si17 5.77 4.00 13.00; Cl83 5.77 4.59 16.02; Ge85 5.77 3.47 18.17; H86 5.76 2.25 16.56; H87 4.45 2.77 18.45; H88 7.07 2.76 18.46; H89 5.77 4.87 18.77", "the path's end": "Si2 3.89 1.45 14.85; Si3 7.64 1.45 14.85; Si5 5.77 2.81 14.79; Si17 5.77 4.08 12.86; Cl83 5.81 3.47 18.87; Ge85 5.77 5.30 20.02; H86 5.77 3.63 16.02; H87 4.50 5.24 20.86; H88 7.02 5.28 20.88; H89 5.76 6.45 19.03"}, "run_times": ["relaxations with the learned potential PET-MAD and D3(BJ) (84 atoms): 43 s on 8 vCPUs (AMD EPYC).", "search for the step's paths with the learned potential PET-MAD and D3(BJ) (89 atoms): 700 s on 16 vCPUs (Intel Xeon).", "r²SCAN+rVV10 relaxation in our DFT code, with the learned potential PET-MAD choosing the steps, 5 runs (84 to 89 atoms): 34 to 130 s each on 16 vCPUs (AMD EPYC, Intel Xeon).", "r²SCAN+rVV10 single point in our DFT code, with a search for lower electronic states, 8 runs (84 to 89 atoms): 54 to 105 s each on 16 vCPUs (AMD EPYC).", "r²SCAN+rVV10 relaxation of a molecule in our DFT code, with the learned potential PET-MAD choosing the steps, 2 runs (5 atoms): 18 to 26 s each on 8 vCPUs (AMD EPYC).", "r²SCAN+rVV10 single point of a molecule in our DFT code, with a search for lower electronic states, 2 runs (5 atoms): 19 to 30 s each on 8 vCPUs (AMD EPYC).", "r²SCAN+rVV10 search for saddles and their ends in our DFT code, with the learned potential PET-MAD choosing the steps (89 atoms): 835 s on 16 vCPUs (AMD EPYC).", "rev-vdW-DF2 single point of a molecule in our DFT code, with a search for lower electronic states, 2 runs (5 atoms): 11 to 27 s each on 8 vCPUs (AMD EPYC).", "RPBE single point of a molecule in our DFT code, with a search for lower electronic states, 2 runs (5 atoms): 6 to 12 s each on 8 vCPUs (AMD EPYC).", "HSE06-D3(BJ) single point of a molecule in our DFT code, with a search for lower electronic states, 2 runs (5 atoms): 16 to 29 s each on 8 vCPUs (AMD EPYC).", "ωB97M-V single point of a molecule in our DFT code, with a search for lower electronic states, 2 runs (5 atoms): 36 to 60 s each on 8 vCPUs (AMD EPYC).", "rev-vdW-DF2 single point in our DFT code, with a search for lower electronic states (84 atoms): 50 s on 16 vCPUs (AMD EPYC).", "RPBE single point in our DFT code, with a search for lower electronic states (84 atoms): 40 s on 16 vCPUs (AMD EPYC).", "HSE06-D3(BJ) single point in our DFT code, with a search for lower electronic states (84 atoms): 14 s on one H200.", "ωB97M-V single point in our DFT code, with a search for lower electronic states (84 atoms): 48 s on one H200.", "rev-vdW-DF2 single points on 4 structures in our DFT code, with a search for lower electronic states (89 atoms): 265 s on 16 vCPUs (AMD EPYC).", "RPBE single points on 4 structures in our DFT code, with a search for lower electronic states (89 atoms): 212 s on 16 vCPUs (Intel Xeon).", "HSE06-D3(BJ) single points on 4 structures in our DFT code, with a search for lower electronic states (89 atoms): 53 s on one H200.", "ωB97M-V single points on 4 structures in our DFT code, with a search for lower electronic states (89 atoms): 160 s on one H200.", "r²SCAN+rVV10 force constants by finite differences in our DFT code, 5 runs (84 to 89 atoms): 261 to 648 s each on 16 vCPUs (AMD EPYC).", "r²SCAN+rVV10 force constants by finite differences in our DFT code, 2 runs (5 atoms): 53 to 131 s each on 8 vCPUs (AMD EPYC).", "single points of a molecule or a capped cluster in HSE06-D3(BJ), ωB97M-V, r²SCAN+rVV10, in a triple-zeta basis, in our DFT code, 7 runs (5 to 19 atoms): 4 to 19 s each on 8 vCPUs (AMD EPYC).", "CCSD(T) of a molecule or a capped cluster in a triple-zeta basis, with MP2 in a quadruple-zeta one, in our DFT code, 4 runs (5 to 14 atoms): 5 to 59 s each on 8 vCPUs (AMD EPYC).", "CCSD(T) of a molecule or a capped cluster in a triple-zeta basis, with MP2 in a quadruple-zeta one, in our DFT code, 3 runs (19 atoms): 68 to 94 s each on 16 vCPUs (AMD EPYC)."]}